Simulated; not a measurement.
{"formula": "C8H18MnN16O6", "space_group": "P-1", "property": "relaxed structure and formation energy", "method": {"name": "r²SCAN+rVV10", "program": "dft", "known_error": "On molecular and organic crystals with hydrogen in our tests, none with a Hubbard U, it put 14 formation energies 0.1 eV per atom below their measured enthalpies, and made volumes 5% too small, on average. Its competing phases and elements may have used any of our builds. Put on one zero, their energies agreed within 0.13 meV per atom in nine of ten, but about one magnetic run in fifty ended in another state."}, "notes": ["The hull is built from a list of measured and predicted phases of these elements, in the same method. Most of those were relaxed by a learned potential and then loosely by DFT, which in a few left the potential's cell as it was.", "In our tests the cohesive energies of 22 transition metals missed by 0.4 eV per atom on average, and a compound carries its elements' errors in proportion.", "The formation energy leaves out zero-point energy, which matters with so much hydrogen, and in our tests those of compounds rich in N–H bonds lay 0.06 to 0.19 eV per atom below their measured enthalpies.", "The cohesive energy is relative to free atoms, and not to free molecules.", "An organic compound can lie far above the hull and still keep, since its bonds change only over high barriers.", "The groups are judged by their atoms' distances, and leave out bonds to metals.", "A label such as C1 counts that element's sites, in the structure's order.", "The formation energy is relative to antiferromagnetic δ-Mn (lower in r²SCAN+rVV10 than its usual form), graphite, O₂ molecules, N₂ molecules and H₂ molecules.", "Our list of phases has no other structure of this formula, so none was compared.", "Without a U, the gap in r²SCAN+rVV10 of a compound with moments on an open d shell can be several times too narrow.", "r²SCAN+rVV10 can choose the wrong magnetic order, or give one to a crystal that really has none."], "caution": "Some of these results are doubtful; see the notes after them.", "structure": {"cell": {"a": 6.159, "b": 6.675, "c": 12.06, "alpha": 84.2, "beta": 89.96, "gamma": 66.97}, "sites": [["Mn", "1a", 0, 0, 0], ["C", "2i", 0.281, 0.189, 0.6988], ["C", "2i", 0.3907, 0.7367, 0.5571], ["C", "2i", 0.432, 0.2476, 0.5165], ["C", "2i", 0.4625, 0.2058, 0.628], ["O", "2i", 0.0245, 0.7168, 0.9176], ["O", "2i", 0.3525, 0.3903, 0.1187], ["O", "2i", 0.373, 0.8023, 0.045], ["N", "2i", 0.0428, 0.8209, 0.244], ["N", "2i", 0.0642, 0.728, 0.6221], ["N", "2i", 0.0637, 0.2115, 0.6649], ["N", "2i", 0.1032, 0.1384, 0.8425], ["N", "2i", 0.1722, 0.7541, 0.5293], ["N", "2i", 0.2127, 0.6957, 0.7045], ["N", "2i", 0.3082, 0.1434, 0.8098], ["N", "2i", 0.4168, 0.6997, 0.6682], ["H", "2i", 0.0988, 0.7018, 0.8451], ["H", "2i", 0.107, 0.3303, 0.0899], ["H", "2i", 0.0826, 0.7697, 0.4504], ["H", "2i", 0.2673, 0.2718, 0.4738], ["H", "2i", 0.334, 0.5422, 0.0997], ["H", "2i", 0.4083, 0.3531, 0.1972], ["H", "2i", 0.3725, 0.8196, 0.3288], ["H", "2i", 0.4754, 0.8358, 0.0972], ["H", "2i", 0.4707, 0.744, 0.9813]], "relaxed_in": "r²SCAN+rVV10", "before_relaxation": {"source": "a measured one from the Crystallography Open Database", "space_group": "P-1", "cell": {"a": 6.23, "b": 7.009, "c": 12.121, "alpha": 84.4, "beta": 89.46, "gamma": 67.02}, "sites": [["Mn", "1a", 0, 0, 0], ["C", "2i", 0.2802, 0.1864, 0.6986], ["C", "2i", 0.3899, 0.7339, 0.556], ["C", "2i", 0.4321, 0.249, 0.5176], ["C", "2i", 0.4611, 0.2061, 0.6275], ["O", "2i", 0.0182, 0.7316, 0.9169], ["O", "2i", 0.3471, 0.3907, 0.1198], ["O", "2i", 0.3686, 0.8134, 0.0437], ["N", "2i", 0.0391, 0.828, 0.2443], ["N", "2i", 0.0663, 0.7242, 0.6204], ["N", "2i", 0.067, 0.2072, 0.6646], ["N", "2i", 0.1047, 0.1316, 0.8412], ["N", "2i", 0.1758, 0.7495, 0.5277], ["N", "2i", 0.2111, 0.6941, 0.7023], ["N", "2i", 0.3086, 0.1392, 0.8084], ["N", "2i", 0.4155, 0.6983, 0.6659], ["H", "2i", 0.083, 0.72, 0.8578], ["H", "2i", 0.087, 0.304, 0.0865], ["H", "2i", 0.095, 0.768, 0.4611], ["H", "2i", 0.294, 0.271, 0.4825], ["H", "2i", 0.32, 0.512, 0.1065], ["H", "2i", 0.392, 0.361, 0.1849], ["H", "2i", 0.396, 0.814, 0.3342], ["H", "2i", 0.45, 0.845, 0.0866], ["H", "2i", 0.453, 0.761, 0.993]]}}, "values": {"formation_energy_eV_per_atom": -0.304, "energy_above_hull_meV_per_atom": 234, "cohesive_energy_eV_per_atom": 4.41, "band_gap_eV": 1.5, "gap_is_direct": false, "least_direct_gap_eV": 1.53, "density_g_per_cm3": 1.79, "volume_Å3_per_atom": 9.26, "magnetic_order": "ferromagnetic", "kind_of_order_is_decided_in_this_method": false, "net_moment_μB_per_formula_unit": 5.0, "covalent_groups_of_non_metals_per_formula_unit": {"C4H3N8": 2, "H2O": 6}, "dimensions_of_bonding": 0, "is_polar": false, "nearest_neighbours_Å": {"O–H": 0.98, "C–H": 1.08, "N–H": 1.08, "N–N": 1.29, "C–N": 1.33, "Mn–O": 2.18}, "neighbours": {"Mn": "4 O (2 at 2.18 and 2 at 2.19 Å) and 2 N at 2.23 Å [MnO₄N₂ octahedron, angles 83 to 97°]", "C1 and C2": "2 N at 1.33 to 1.35 Å and 1 C at 1.44 Å", "C3 and C4": "1 H at 1.08 to 1.09 Å and 2 C at 1.34 to 1.44 Å (C–C–C 123 to 124°)", "O1 and O3": "2 H at 0.98 to 0.99 Å (105 to 106° apart) and 1 Mn at 2.18 to 2.19 Å", "O2": "2 H at 0.98 Å (106° apart)", "N1, N2 and N6": "2 N at 1.29 to 1.34 Å (107 to 111° apart)", "N3, N7 and N8": "1 N at 1.32 to 1.34 Å and 1 C at 1.33 to 1.35 Å (N–N–C 105 to 106°)", "N4": "2 N at 1.31 and 1.33 Å (110° apart) and 1 Mn at 2.23 Å", "N5": "1 H at 1.08 Å, 1 N at 1.33 Å and 1 C at 1.34 Å (N–N–C 109°)", "H1, H6 and H8": "1 O at 0.98 to 0.99 Å, facing 1 N at 1.80 to 1.87 Å (O–H···N 164 to 175°)", "H2 and H5": "1 O at 0.98 Å, facing 1 O at 1.75 to 1.90 Å (O–H···O 165 to 173°)", "H3": "1 N at 1.08 Å, facing 1 N at 1.62 Å (N–H···N 177°)", "H4 and H7": "1 C at 1.08 to 1.09 Å", "H9": "1 O at 0.99 Å, facing 1 O at 1.70 Å (O–H···O 172°)"}, "lowest_mixture_of_other_formulas": [{"formula": "NH4CH2O2N", "space_group": "Ibam", "share_of_atoms": 0.524, "formation_energy_eV_per_atom": -0.731, "structure_is_from": "the Materials Project"}, {"formula": "C3H6N6", "space_group": "P2_1/c", "share_of_atoms": 0.204, "formation_energy_eV_per_atom": -0.23}, {"formula": "N2", "space_group": "P4_2/mnm", "share_of_atoms": 0.15, "formation_energy_eV_per_atom": -0.047, "structure_is_from": "the Materials Project"}, {"formula": "C", "share_of_atoms": 0.075}, {"formula": "Mn3O4", "space_group": "I4_1/amd", "share_of_atoms": 0.048, "formation_energy_eV_per_atom": -2.125}], "energy_above_that_mixture_meV_per_atom": 234}, "measured": ["Measured at an unlisted temperature: a = 6.230 Å, b = 7.009 Å, c = 12.121 Å, α = 84.40°, β = 89.46° and γ = 67.02° (Hu, Acta Crystallographica E, 2008; COD 2218579). The relaxed volume is 6.4% smaller. In the measured cell, the relaxed fractional coordinates put every atom but H within 0.10 Å of its measured place, and every H within 0.27 Å. A measured place of H is often rough, above all where it was found with X-rays, which hardly see H and put it too near the atom that it is bonded to."], "notes_on_the_results": {"notes": ["DFT reaches this structure both by itself and after a learned potential has taken the relaxation's first steps. No distortion of lower symmetry was looked for, except any that an order of spins or orbitals brings, so the crystal may be unstable against one.", "Another state ties with parallel spins, which are shown by convention.", "The lowest orders that were compared lie within 1 meV per magnetic atom of each other, so in this method the crystal would order only below about 10 K, if at all, unless other pairs of spins couple more strongly.", "Its volume ends 6% smaller than in the measured structure from which it began. The calculation leaves out thermal and zero-point expansion.", "The strongest bonds, judged by their lengths, form separate MnC₈O₄N₁₆H₁₄ and H₂O groups, and the shortest contact between those is N–H at 1.62 Å. That joins two of one kind of part, and not parts of different kinds. Between atoms other than H it is O–O at 2.69 Å.", "The magnetic order is undecided, since the lowest states are too close to rank with confidence.", "The band gap runs from the top of the valence bands at the zone-boundary point k = (0, 0.5, 0.5) in the majority spin to the bottom of the conduction bands at the zone-boundary point k = (0.5, 0.5, 0.5) in the other. The least direct gap within one spin lies at the zone-boundary point k = (0.5, 0.5, 0). Here k is in the reciprocal axes of the conventional cell."]}, "run_times": {"relaxation_and_ground_state": ["The learned potential PET-OMat, first guess at the structure, which DFT may not use (49 atoms): 33 s on 4 vCPUs (AMD EPYC).", "r²SCAN+rVV10 single point, 18 runs (spin-polarised): from 9 s (49 atoms, 24 k-points, light settings) to 89 s (49 atoms, 108 k-points) on 16 vCPUs (AMD EPYC), summing to 5.8 min.", "r²SCAN+rVV10 relaxation, 6 runs (spin-polarised): from 14 s (49 atoms, 24 k-points, 2 steps) to 55 s (49 atoms, 108 k-points, 2 steps) on 16 vCPUs (AMD EPYC), summing to 4.0 min.", "r²SCAN+rVV10 single point with band energies, 2 runs (49 atoms, 108 k-points, spin-polarised): 49 s (bands at 88 k-points) and 65 s (bands at 45 k-points) on 16 vCPUs (AMD EPYC).", "Together these used 3.1 vCPU-hours."]}}